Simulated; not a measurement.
{"formula": "Pb4Zn2Si3O11(SO4)", "space_group": "P2_1", "property": "refractive index and optical absorption", "method": {"name": "r²SCAN by independent particles, moved to HSE06's gap, without excitons, local fields, phonons or spin–orbit coupling", "program": "dft", "known_error": "In our tests on 54 crystals with direct gaps over 1.2 eV, it missed the refractive index measured below the gap by 3% on average, while Abbe numbers were about a quarter too high, and absorption near the edge was often only half the measured."}, "notes": ["If p, d or f levels of Pb form a band edge, spin–orbit coupling mixes them, which can brighten a weak or forbidden transition, though not one that parity forbids, and can shrink the spread between polarisations.", "The onsets share the error of HSE06's gap. In our tests on 56 compounds of Tl, Pb or Bi, HSE06 without spin–orbit coupling missed the measured gap by 0.5 eV on average, and was usually too wide.", "The remaining notes are on the crystal's structure and ground state.", "The gap in r²SCAN is typically 20 to 30% too narrow, by our tests.", "With spin–orbit coupling a gap in r²SCAN is usually too narrow, so it needn't be nearer the real one than the gap without."], "caution": "Some of these results are doubtful; see the notes after them.", "values": {"refractive_index_at_long_wavelengths": 1.88, "electronic_permittivity": 3.52, "refractive_index_at_589_nm": 1.91, "birefringence_at_long_wavelengths": 0.007, "birefringence_at_589_nm": 0.006, "abbe_number": 35, "onset_of_direct_absorption_at_1_per_μm_eV": 5.05, "onset_above_band_gap_eV": 0.27, "onset_of_direct_absorption_at_10_per_μm_eV": 5.37, "direct_absorption_at_589_nm_per_μm": 0, "efficiency_of_an_ideal_solar_cell_0.5_μm_thick_by_direct_absorption_percent": 0.0}, "measured": ["Measured: refractive index 1.899 (queitite, at 589 nm, least principal value).", "Measured: refractive index 1.903 (queitite, at 589 nm, greatest principal value)."], "structure": {"cell": {"a": 11.342, "b": 5.259, "c": 12.631, "beta": 108.06}, "sites": [["Pb", "2a", 0.0434, 0, 0.386], ["Pb", "2a", 0.2335, 0.3416, 0.9378], ["Pb", "2a", 0.3161, 0.47, 0.6285], ["Pb", "2a", 0.3483, 0.4561, 0.2832], ["Zn", "2a", 0.1398, 0.9343, 0.1127], ["Zn", "2a", 0.4199, 0.9618, 0.8534], ["Si", "2a", 0.0148, 0.4361, 0.1551], ["Si", "2a", 0.1386, 0.0122, 0.6837], ["Si", "2a", 0.4232, 0.9726, 0.1244], ["S", "2a", 0.3525, 0.9422, 0.468], ["O", "2a", 0.0216, 0.0449, 0.7355], ["O", "2a", 0.0288, 0.1318, 0.1688], ["O", "2a", 0.097, 0.1861, 0.5718], ["O", "2a", 0.1008, 0.0239, 0.9527], ["O", "2a", 0.1426, 0.5759, 0.1531], ["O", "2a", 0.1552, 0.7158, 0.6605], ["O", "2a", 0.2608, 0.1399, 0.7734], ["O", "2a", 0.2631, 0.7261, 0.4299], ["O", "2a", 0.283, 0.1829, 0.4304], ["O", "2a", 0.3072, 0.0866, 0.1616], ["O", "2a", 0.3872, 0.0405, 0.9919], ["O", "2a", 0.3962, 0.9358, 0.5921], ["O", "2a", 0.4383, 0.6691, 0.1495], ["O", "2a", 0.4487, 0.6234, 0.8102], ["O", "2a", 0.4542, 0.9185, 0.4203]], "relaxed_in": "r²SCAN", "starting_structure": "a measured one from the Crystallography Open Database"}, "ground_state": {"method": "r²SCAN", "program": "dft", "energy_above_hull_meV_per_atom": 0, "magnetic_order": "none"}, "notes_on_the_results": {"notes": ["Every transition is moved up by 0.82 eV, which makes the least direct gap 4.82 eV, as in HSE06. The band gap in HSE06 is 4.78 eV, and without phonons nothing is absorbed between the two.", "The transition across r²SCAN's least direct gap, at Γ, is weak: its Kane energy 2|p|²/m is 0.39 eV, as a mean over polarisations. The first transition at that point whose mean Kane energy is 1 eV or more lies 1.25 eV higher.", "Some polarisation reaches 1 per μm at 4.83 eV, and at 5.15 eV all of them do, a spread of 0.33 eV. The first polarisation lies at 4° from c and the last along b, 90° apart.", "Up to 12 eV, the mean ε₂, smoothed by 0.1 eV, has a peak of 4.6 at 8.0 eV.", "Spin–orbit coupling, which is left out, narrows the least direct gap by 0.37 eV, and may move the onsets by as much.", "The remaining notes are on the crystal's structure and ground state.", "The ground state's band edges weren't searched for again with spin–orbit coupling, so its gap with that may be too wide."]}, "run_times": {"this_property": ["HSE06 single point with band energies (50 atoms, 12 k-points, bands at 8 k-points): 3.7 min on 32 vCPUs (Intel Xeon).", "r²SCAN single point with independent-particle optics (50 atoms, 24 k-points, 12-point k-mesh for the optics, 340 bands, k·p interpolation between the k-points): 61 s on 16 vCPUs (AMD EPYC).", "r²SCAN single point with independent-particle optics (50 atoms, 24 k-points, 1 k-point for the optics, 87 empty bands): 34 s on 16 vCPUs (AMD EPYC).", "Together these used 2.4 vCPU-hours."]}}